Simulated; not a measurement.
{"formula": "BiTiSbO6", "space_group": "P312", "property": "second-order optical susceptibility", "method": {"name": "r²SCAN perturbation theory to third order, for the electrons at low frequency with the ions held", "program": "The DFT code, with our own scripts for the figures over directions", "known_error": "In our tests on 17 crystals with gaps over 1.5 eV in r²SCAN, a main entry was typically 15% from the one measured with infrared light and at worst 3 times it, in NaNO₂, and small entries were far rougher."}, "notes": ["The response has local fields but no excitons, and keeps r²SCAN's own gap, which is about 2.4 eV on its k-mesh, though a mesh can miss the band edges.", "d is half of χ⁽²⁾, in Voigt's notation with x along a and z along c. Symmetry, and Kleinman's at low frequency, gives the entries that aren't listed, and all change sign in the inverted crystal.", "A powder's d is Kurtz and Perry's root mean square over orientations, which ignores phase matching. The largest d is a size, without its sign.", "A direction in square brackets is a lattice vector's.", "The tests that give the known error had no compound of Bi.", "The values leave out spin–orbit coupling.", "The remaining notes are on the crystal's structure and ground state.", "With spin–orbit coupling a gap in r²SCAN is usually too narrow, so it needn't be nearer the real one than the gap without."], "caution": "Some of these results are doubtful; see the notes after them.", "structure": {"cell": {"a": 5.231, "c": 4.961}, "sites": [["Bi", "1a", 0, 0, 0], ["Ti", "1d", "1/3", "2/3", 0.5], ["Sb", "1f", "2/3", "1/3", 0.5], ["O", "6l", 0.0022, 0.3715, 0.2825]], "relaxed_in": "r²SCAN", "starting_structure": "a calculated one, made by putting other elements into a structure from the Materials Project or the Crystallography Open Database and relaxing it with the learned potential PET-OMat"}, "values": {"powder_d_pm_per_V": 2.02, "largest_d_with_pump_and_harmonic_polarised_alike_pm_per_V": 2.93, "light_polarised_for_that_d": "along [1 −1 0]", "d_pm_per_V": {"d22": -2.93}, "refractive_indices_for_light_polarised": {"across c": 2.347, "along c": 2.28}, "miller_ratio_pm_per_V": 0.024}, "ground_state": {"method": "r²SCAN", "program": "dft", "energy_above_hull_meV_per_atom": 27, "magnetic_order": "none"}, "notes_on_the_results": {"notes": ["Miller's ratio is the powder's d over the cube of the mean linear susceptibility. The run bounds its own numerical error at 0.01 pm/V in an entry of d.", "A polar vibration, at 25 cm⁻¹, is too near zero to tell whether the crystal would distort.", "The remaining notes are on the crystal's structure and ground state.", "Without spin–orbit coupling, a wide gap in r²SCAN of an oxide of Bi is typically within about 10% of the measured edge of absorption."]}, "run_times": {"this_property": ["r²SCAN DFPT Raman tensors and χ⁽²⁾ with their ground state (9 atoms, 5×5×5 k-mesh, further k-points of its own for the field's response): 37 s on 16 vCPUs (Intel Xeon)."]}}